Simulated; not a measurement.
{"formula": "C22H24N4NiO8", "space_group": "P-1", "property": "orbital make-up of the electronic states", "method": {"name": "r²SCAN+rVV10, with Löwdin's projections of the states", "program": "our DFT code", "known_error": "In our tests on 61 crystals, our DFT code and VASP agreed within 0.05 eV on a centre and 1 point on a share nine times in ten, but another choice of orbitals often changes a share by 10 to 60% of itself, and typically moves a centre by 0.1 eV, or by 0.3 for an early metal's d and 0.7 for a metal's p."}, "notes": ["Our DFT code projects the states on free atoms' orbitals, made orthogonal by Löwdin's method, and our own script averages over energy, so counts and shares are approximate.", "A shell's centre is the mean energy of the middle 80% of its filled states, over all its element's atoms, and its marks are the means around their 10% and 90% points. Its count includes its share of the bonds, so a formally empty shell has one too.", "Energies are from the valence-band top, and states are counted down to −12 eV. A shell may have gaps between its marks, so its centre is a mean and needn't be a level. Weight in a distant band can pull a mark far out, and the centre too.", "The shares of the highest filled and the lowest empty state are means over any states that are degenerate with them. Those within 0.3 eV can differ, since a flatter band nearby can outweigh that state.", "The rest of the states lies in shells that aren't named, such as most elements' outer s, or in no orbital, as between the atoms. Most metals' empty p shells aren't projected on, so their neighbours' counts and shares take in part of that weight.", "The remaining notes are on the crystal's structure and ground state.", "Without a U, the gap in r²SCAN+rVV10 of a compound with moments on an open d shell can be several times too narrow.", "r²SCAN+rVV10 can choose the wrong magnetic order, or give one to a crystal that really has none."], "caution": "Some of these results are doubtful; see the notes after them.", "structure": {"cell": {"a": 7.281, "b": 8.832, "c": 9.171, "alpha": 78.99, "beta": 80, "gamma": 69.93}, "sites": [["N", "2i", 0.1453, 0.9513, 0.7916], ["N", "2i", 0.2946, 0.7902, 0.6168], ["H", "2i", 0.0438, 0.297, 0.7051], ["H", "2i", 0.0495, 0.5988, 0.0398], ["H", "2i", 0.1147, 0.4118, 0.44], ["H", "2i", 0.2305, 0.6936, 0.8441], ["H", "2i", 0.2154, 0.7088, 0.1018], ["H", "2i", 0.2352, 0.4378, 0.0428], ["H", "2i", 0.2717, 0.2355, 0.2478], ["H", "2i", 0.2797, 0.7284, 0.3464], ["H", "2i", 0.3692, 0.8007, 0.0687], ["H", "2i", 0.3711, 0.9352, 0.3101], ["H", "2i", 0.3866, 0.0507, 0.9081], ["H", "2i", 0.4596, 0.4744, 0.2444], ["Ni", "1a", 0, 0, 0], ["C", "2i", 0.1131, 0.218, 0.6204], ["C", "2i", 0.153, 0.2813, 0.4724], ["C", "2i", 0.1647, 0.0491, 0.6557], ["C", "2i", 0.2243, 0.8006, 0.763], ["C", "2i", 0.2441, 0.1805, 0.362], ["C", "2i", 0.2573, 0.949, 0.5436], ["C", "2i", 0.2994, 0.1621, 0.9579], ["C", "2i", 0.2994, 0.0123, 0.3956], ["C", "2i", 0.3785, 0.63, 0.4129], ["C", "2i", 0.3976, 0.6435, 0.5577], ["C", "2i", 0.481, 0.4864, 0.3551], ["O", "2i", 0.1197, 0.1815, 0.9985], ["O", "2i", 0.1618, 0.5339, 0.093], ["O", "2i", 0.2276, 0.8166, 0.1009], ["O", "2i", 0.3854, 0.2593, 0.9701]], "relaxed_in": "r²SCAN+rVV10", "starting_structure": "a measured one from the Crystallography Open Database"}, "values": {"filled_shells": {"N 2p": {"electrons_per_atom": 3.3, "centre_eV": -5.48, "lower_mark_eV": -10.2, "upper_mark_eV": -1.5}, "H 1s": {"electrons_per_atom": 0.6, "centre_eV": -6.71, "lower_mark_eV": -10.2, "upper_mark_eV": -3.3}, "Ni 3d": {"electrons_per_atom": 8.3, "centre_eV": -1.37, "lower_mark_eV": -4.4, "upper_mark_eV": -0.3}, "C 2p": {"electrons_per_atom": 2.7, "centre_eV": -5.25, "lower_mark_eV": -9.8, "upper_mark_eV": -1.1}, "O 2p": {"electrons_per_atom": 4.9, "centre_eV": -4.44, "lower_mark_eV": -8.4, "upper_mark_eV": -1.9}}, "shares_within_0.3_eV_of_the_valence_band_top_percent": {"Ni 3d": 35, "C 2p": 29, "N 2p": 21, "O 2p": 10, "H 1s": 1, "the rest": 4}, "shares_within_0.3_eV_of_the_conduction_band_bottom_percent": {"C 2p": 54, "Ni 3d": 29, "N 2p": 8, "O 2p": 3, "H 1s": 1, "the rest": 5}, "shares_of_the_highest_filled_state_percent": {"C 2p": 47, "Ni 3d": 28, "N 2p": 23, "O 2p": 1, "the rest": 1}, "shares_of_the_lowest_empty_state_percent": {"Ni 3d": 67, "C 2p": 18, "O 2p": 8, "N 2p": 2, "H 1s": 1, "the rest": 4}, "other_spins_edge_below_the_valence_band_top_eV": 0.12, "other_spins_edge_above_the_conduction_band_bottom_eV": 0.02, "top_and_bottom_have_opposite_spins": false}, "ground_state": {"method": "r²SCAN+rVV10", "program": "our DFT code", "energy_above_hull_meV_per_atom": 154, "magnetic_order": "ferromagnetic", "kind_of_order_is_decided_in_this_method": false}, "notes_on_the_results": {"notes": ["What a shell has below the lowest energy that is counted, as in the 2s bands of N, O and F, is left out, so its count can be short. That limit may run through a band here, so the marks and centres of N 2p and H 1s may depend on it.", "The remaining notes are on the crystal's structure and ground state.", "Its volume ends 5% smaller than in the measured structure from which it began. The calculation leaves out thermal and zero-point expansion.", "The magnetic order is undecided, since the lowest states are too close to rank with confidence. The spins lie 7.3 Å or more apart and hardly couple, so they would be paramagnetic at all but the lowest temperatures."]}, "run_times": {"this_property": ["Our DFT code, r²SCAN+rVV10 single point with density of states (59 atoms, 36 k-points, 392-point k-mesh for the density of states, spin-polarised): 6.0 min on 16 vCPUs (AMD EPYC)."]}}